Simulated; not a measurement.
{"formula": "MnNiPdPt", "space_group": "Pmmm", "property": "electric field gradients and quadrupole couplings", "method": {"name": "r²SCAN", "program": "our DFT code", "known_error": "These runs use our DFT code's usual PAW data, as the ground state did."}, "notes": ["The gradients are for atoms at rest. Vzz is the tensor's principal value of largest size. A coupling is the size of eQVzz/h, for the isotope's tabulated quadrupole moment Q (Stone, IAEA, INDC(NDS)-0833, 2021).", "Spin–orbit coupling is left out, which can move the gradients at and beside Pt. In our tests it moved some heavy elements' by next to nothing, and Bi's in Bi₂Se₃ by over half.", "We haven't compared a gradient at Pt with measurement, so the known error doesn't cover it.", "The gradients are those of the magnetic state, whose order, uneven filling of the orbitals or slight distortion can give a site a gradient or an asymmetry that the structure's symmetry forbids. Where it makes a site's atoms differ, the largest is given. An NQR line leaves out the hyperfine field of that order, which would split it.", "The remaining notes are on the crystal's structure and ground state.", "r²SCAN can give a metal moments that are too large, or that the real one lacks, and can choose the wrong order."], "caution": "Some of these results are doubtful; see the notes after them.", "values": {"sites": {"Mn": {"Vzz_1e21_V_per_m2": 1.33, "asymmetry": 0.74, "isotope": "55Mn", "quadrupole_coupling_size_MHz": 10.6, "highest_NQR_line_MHz": 2.92}, "Ni": {"Vzz_1e21_V_per_m2": 2.53, "asymmetry": 0.92, "isotope": "61Ni", "quadrupole_coupling_size_MHz": 9.91, "highest_NQR_line_MHz": 5.61}, "Pd": {"Vzz_1e21_V_per_m2": 2.65, "asymmetry": 0.25, "isotope": "105Pd", "quadrupole_coupling_size_MHz": 42.2, "highest_NQR_line_MHz": 12.5}, "Pt": {"Vzz_1e21_V_per_m2": 4.72, "asymmetry": 0.4, "Vzz_axis": "along a"}}}, "structure": {"cell": {"a": 3.669, "b": 3.879, "c": 3.871}, "sites": [["Mn", "1a", 0, 0, 0], ["Ni", "1g", 0, 0.5, 0.5], ["Pd", "1d", 0.5, 0, 0.5], ["Pt", "1f", 0.5, 0.5, 0]], "relaxed_in": "r²SCAN", "starting_structure": "a calculated one from the Open Quantum Materials Database"}, "ground_state": {"method": "r²SCAN", "program": "our DFT code", "energy_above_hull_meV_per_atom": 31, "magnetic_order": "ferromagnetic"}, "notes_on_the_results": {"notes": ["By Löwdin's projections in our DFT code, Pt's d orbitals hold 9.11 electrons, and dxy + dx²−y² − (dxz + dyz)/2 − dz² is −0.04, with z along the axis of Vzz. These counts move charge from anions to cations, so they compare only between sites with like neighbours, and to about 0.03 electron. A positive imbalance makes Vzz more positive, but uneven p orbitals, which aren't counted, often outweigh it.", "The gradient at Pd and Pt is what is left of large parts that cancel. In our repeats of gradients over 0.3 × 10²¹ V/m² that passed our other checks, our DFT code's and VASP's sizes differed by over a quarter at 3 of 36 sites of Pd.", "The gradient at Ni is less sure than the known error says. In our repeats of gradients over 0.3 × 10²¹ V/m² that passed our other checks, our DFT code's and VASP's sizes differed by over a quarter at 17 of 48 sites of Ni, against 4% of the sites of most other elements.", "At Mn, Ni and Pd, a coarser mesh of k-points may change the gradient by up to a quarter, or by 0.04 × 10²¹ V/m² where it is small.", "Where the asymmetry is near 1, Vzz's sign and axis say little."]}, "run_times": {"this_property": ["Our DFT code, r²SCAN single point with electric field gradients (4 atoms, 18,392 k-points, spin-polarised): 1.7 min on 16 vCPUs (Intel Xeon).", "Our DFT code, r²SCAN single point with electric field gradients on a coarser k-mesh as a check (4 atoms, 6,750 k-points, spin-polarised): 52 s on 16 vCPUs (Intel Xeon).", "Our DFT code, r²SCAN single point (4 atoms, 3,744 k-points, spin-polarised): 59 s on 16 vCPUs (AMD EPYC).", "Together these used 57 vCPU-minutes."]}}